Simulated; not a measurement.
{"formula": "EuYCuSeS2", "space_group": "Cmcm", "property": "effective masses", "method": {"name": "r²SCAN without spin–orbit coupling or phonons, as the bare bands' conductivity masses, averaged over each edge's carriers at 300 K", "program": "The DFT code and BoltzTraP2 26.3.1", "known_error": "We have no test on magnets or on bands as narrow as its holes', whose masses depend strongly on the functional, and whose real carriers often hop as small polarons."}, "notes": ["A carrier's mass is the harmonic mean over directions.", "The distance to the next band is the least at one k-point, among the states within 0.1 eV of the edge.", "A density-of-states mass is that of one band with both spins which would hold as many carriers.", "Spin–orbit coupling on its heavy atoms can change the masses markedly.", "The moments are held in their order, which a real crystal may have lost at 300 K. Another order, even of nearly the same energy, can halve or double a heavy mass.", "Values are capped at 50 mₑ. A heavier mass is only rough, and the interpolation's noise can make it far too light.", "r²SCAN puts europium's filled 4f states too high, so the holes here may be theirs where a real crystal's aren't.", "Coordinates of k are in the reciprocal axes of the conventional cell.", "The remaining notes are on the crystal's structure and ground state.", "r²SCAN can make the volume of a compound of divalent Eu 5% too small.", "r²SCAN puts europium's filled 4f states too high, so the real gap may be much wider than r²SCAN's.", "r²SCAN can choose the wrong magnetic order, or give one to a crystal that really has none."], "caution": "Some of these results are doubtful; see the notes after them.", "structure": {"cell": {"a": 3.943, "b": 13.091, "c": 10.51}, "sites": [["Eu", "4c", 0, 0.2352, 0.25], ["Y", "4a", 0, 0, 0], ["Cu", "4c", 0, 0.5262, 0.25], ["Se", "4c", 0, 0.9124, 0.25], ["S", "8f", 0, 0.3669, 0.5752]], "relaxed_in": "r²SCAN", "starting_structure": "a calculated one from the Open Quantum Materials Database"}, "values": {"electron_mass_mₑ": 0.86, "electron_masses_by_direction_mₑ": {"along a": 0.48, "along c": 1.2, "along b": 1.9}, "electron_density_of_states_mass_mₑ": 0.93, "effective_density_of_conduction_states_at_300_K_per_cm3": 2.2e+19, "conduction_bottom_at": "near k = (0, 0.78, 0)", "distance_to_the_next_conduction_band_of_its_spin_eV": 0.28, "distance_to_the_conduction_bottom_of_the_other_spin_eV": 0.05, "hole_mass_mₑ": "over 50", "hole_masses_by_direction_mₑ": {"along a": 29, "along b": "over 50", "along c": "over 50"}, "hole_density_of_states_mass_mₑ": 23, "effective_density_of_valence_states_at_300_K_per_cm3": 2.8e+21, "valence_top_at": "near k = (0, 0.78, 0)", "distance_to_the_next_valence_band_of_its_spin_eV": 0.0, "distance_to_the_valence_top_of_the_other_spin_eV": 1.22}, "ground_state": {"method": "r²SCAN", "program": "dft", "energy_above_hull_meV_per_atom": 18, "magnetic_order": "ferromagnetic", "kind_of_order_is_decided_in_this_method": false}, "notes_on_the_results": {"notes": ["Holes, whose edge lies at a point near k = (0, 0.78, 0): 28.8 mₑ along a, 81 along b and 130 along c, with a harmonic mean of 55. Their density-of-states mass, that of one band with both spins which would hold as many carriers as all their valleys do, is 23.0 mₑ. At the edge's own wavevector, the next band of its spin lies 0.02 eV lower. Among the states within 0.1 eV of the edge, that vertical distance falls to zero. The other spin's edge lies about 1.22 eV lower.", "HSE06 puts the conduction bottom at zone-boundary point k = (0, 1, 0), so the electrons' masses may differ from these.", "HSE06 puts the valence top at Γ, so the holes' masses may differ from these.", "The gap of these bands, 0.19 eV, is well under HSE06's, 1.50, so their edges may be other states than the real ones, or have other shapes.", "The remaining notes are on the crystal's structure and ground state.", "The magnetic order is undecided, since the lowest states are too close to rank with confidence."]}, "run_times": {"this_property": ["r²SCAN single point with band energies, 7 runs (12 atoms, 180 k-points, spin-polarised): from 7 s (bands at 1 k-point) to 90 s (bands at 320 k-points) on 16 vCPUs, summing to 4.5 min.", "BoltzTraP2, band interpolation and Boltzmann transport (12 atoms, 18 bands, 366 irreducible k-points): 17 s on 4 vCPUs (AMD EPYC).", "Together these used 73 vCPU-minutes."]}}